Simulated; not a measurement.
{"formula": "Y3GaO6", "space_group": "Cmc2_1", "property": "second-order optical susceptibility", "method": {"name": "r²SCAN perturbation theory to third order, for the electrons at low frequency with the ions held", "program": "The DFT code, with our own scripts for the figures over directions", "known_error": "In our tests on 17 crystals with gaps over 1.5 eV in r²SCAN, a main entry was typically 15% from the one measured with infrared light and at worst 3 times it, in NaNO₂, and small entries were far rougher."}, "notes": ["The response has local fields but no excitons, and keeps r²SCAN's own gap, which is about 4.4 eV on its k-mesh, though a mesh can miss the band edges.", "d is half of χ⁽²⁾, in Voigt's notation with x, y and z along a, b and c. Symmetry, and Kleinman's at low frequency, gives the entries that aren't listed, and all change sign in the inverted crystal.", "A powder's d is Kurtz and Perry's root mean square over orientations, which ignores phase matching. The largest d is a size, without its sign.", "The remaining notes are on the crystal's structure and ground state.", "The gap in r²SCAN is typically 20 to 30% too narrow, by our tests."], "structure": {"cell": {"a": 8.845, "b": 11.095, "c": 5.403}, "sites": [["Y", "4a", 0, 0.1023, 0], ["Y", "8b", 0.1933, 0.3946, 0.0467], ["Ga", "4a", 0, 0.3068, 0.5786], ["O", "4a", 0, 0.2849, 0.2421], ["O", "4a", 0, 0.4601, 0.7219], ["O", "8b", 0.1575, 0.2361, 0.7565], ["O", "8b", 0.1604, 0.0167, 0.2742]], "relaxed_in": "r²SCAN", "starting_structure": "a calculated one from the Materials Project"}, "values": {"powder_d_pm_per_V": 0.98, "largest_d_with_pump_and_harmonic_polarised_alike_pm_per_V": 1.66, "light_polarised_for_that_d": "along c", "d_pm_per_V": {"d33": -1.66, "d31": 1.03, "d32": 0.84}, "refractive_indices_for_light_polarised": {"along a": 1.95, "along b": 1.946, "along c": 1.985}, "miller_ratio_pm_per_V": 0.043}, "ground_state": {"method": "r²SCAN", "program": "dft", "energy_above_hull_meV_per_atom": 1, "magnetic_order": "none"}, "notes_on_the_results": {"notes": ["Miller's ratio is the powder's d over the cube of the mean linear susceptibility. The run bounds its own numerical error at 0.04 pm/V in an entry of d."]}, "run_times": {"this_property": ["r²SCAN DFPT Raman tensors and χ⁽²⁾ with their ground state (20 atoms, 3×3×3 k-mesh, 96-point k-mesh for the field's response in a reduced basis): 12 min on 16 vCPUs (Intel Xeon)."]}}